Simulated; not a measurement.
{"subject": "Segregation of Ti in place of Si to the (211) twin boundary of MoSi2 (C11b)", "series": ["Guests in place of Si at the (211) twin boundary of MoSi2 (C11b), in which the guest changes", "Ti in place of Si at the grain boundaries of MoSi2 (C11b), in which the boundary changes"], "method": "Plane-wave PAW r²SCAN, at a cutoff of 450 eV, with no spin–orbit coupling, zero-point energy or entropy. The periodic cell has 162 sites and one guest for every 0.85 nm² of the boundary, 8.4 Å from its images. Its size is fixed, and its second boundary, whose atoms are held, is 12.9 Å away. The learned potential PET-MAD proposed forms at the boundary from 46 starts. r²SCAN relaxed 6 of those forms, mostly the likeliest to be lowest. The perfect crystal, in a cell of 81 sites, was searched likewise. Throughout, the perfect crystal included, the guest replaces one Si atom. It may prefer another sort of site, which isn't compared here. A guest beside a vacancy wasn't tried, and a large one may lie lower there. Relaxations ran to 0.015 eV/Å, looser than the program's default, on 4 k-points with a Gaussian smearing of 0.25 eV. Each energy is a single point on 27 k-points, at a smearing of 0.15 eV, with a search for lower electronic states, extrapolated to no smearing. In those the program solves a few k-points and interpolates to the rest, which isn't its default, and the search's trials take a coarser mesh. The other cells' meshes are about as dense. The other methods are such single points on r²SCAN's lowest structures, scaled to their own volume of MoSi2: PBEsol (330 eV, lengths × 0.9978) and RPBE (330 eV, lengths × 1.0101). Neighbours are an element's atoms up to 1.25 times as far as its nearest. A segregation energy is a form's energy less that of the guest's lowest form in the perfect crystal, so a negative one means that the boundary binds it. The perfect crystal's lowest form was also relaxed in r²SCAN in a cell of 432 sites. That changes its lowest energy by -0.02 eV in r²SCAN, -0.01 eV in PBEsol and -0.01 eV in RPBE, and the segregation energies count from there. Whether the guest would dissolve or precipitate isn't tested.", "known_errors": "In our tests on 6 cases in conducting compounds, twice the area moved the lowest segregation energy by 0.03 eV on average (3% of the mean size, and at most 0.05 eV), and the change in the work of separation by 0.02 eV on average (2% of the mean size, and at most 0.03 eV). Harder searches on other potentials found a form over 0.05 eV lower, in the bulk or at the boundary, in 1 of 20 random cases, and on the faces in 1 of 20. The wider cells were of NiAl, RuAl and TiN, the searches were in those, ZrN and TaN, and neither had a silicide or an antisite. In MoSi2 and WSi2 a defect's energy can converge slowly with the cell's size. So a weak binding's sign may differ at a lower coverage. ", "lab_check": "Too few measurements could be compared to pass or fail our segregation energies in conducting compounds. Against the only one, a loosely measured free energy in NiAl, r²SCAN bound the guest too strongly, by 438% of the measured size.", "clean_boundary": {"method": "r²SCAN", "crystal": "C11b", "disorientation_deg": 42.11, "energy_J_m2": 1.551, "excess_volume_A": 0.22, "work_of_separation_J_m2": 3.24, "roomiest_hole_radius_A": 2.23, "roomiest_hole_radius_in_the_bulk_A": 1.73, "repeat_in_coincidence_cells": 1, "found_by": "A search of 886 trials on interatomic potentials, ranked by the learned PET-MAD, varied the grains' slide, the boundary's number of atoms and its repeat, at the crystal's composition. r²SCAN relaxed the lowest candidates, and this is the lowest of those that ended soundly, or the simplest that ties with it."}, "in_the_perfect_crystal": [{"form": "in place of Si", "r²SCAN": {"site_without_the_guest": {"neighbours": "9 Si at a mean 2.88 Å and 5 Mo at a mean 2.60 Å", "Voronoi_volume_A3": 13.4}, "guest_to_neighbours_A": {"Si": [2.61, 2.66, 2.66, 2.66, 2.66, 3.17, 3.17, 3.17, 3.17], "Mo": [2.63, 2.66, 2.66, 2.66, 2.66]}, "guest_Voronoi_volume_A3": 13.9, "largest_move_of_the_host_A": 0.05, "guest_Bader_charge_e": 1.32}}], "at_the_boundary": [{"form": "in place of Si, on the plane (the roomiest site)", "such_places_per_nm2": 3.51, "r²SCAN": {"site_without_the_guest": {"neighbours": "5 Si at a mean 2.67 Å and 6 Mo at a mean 2.85 Å", "Voronoi_volume_A3": 15.3}, "guest_to_neighbours_A": {"Si": [2.61, 2.68, 2.68, 2.71, 2.71, 3.14, 3.14], "Mo": [2.68, 2.68, 2.7, 2.81, 3.19, 3.19]}, "guest_Voronoi_volume_A3": 15.5, "largest_move_of_the_host_A": 0.07, "guest_Bader_charge_e": 1.31, "segregation_energy_eV": -2.22}}, {"form": "in place of Si, 1.2 Å from the plane", "such_places_per_nm2": 7.03, "r²SCAN": {"site_without_the_guest": {"neighbours": "7 Si at a mean 2.73 Å and 4 Mo at a mean 2.59 Å", "Voronoi_volume_A3": 13.9}, "guest_to_neighbours_A": {"Si": [2.41, 2.63, 2.66, 2.67, 2.68], "Mo": [2.65, 2.67, 2.69, 2.76]}, "guest_Voronoi_volume_A3": 14.8, "largest_move_of_the_host_A": 0.18, "guest_Bader_charge_e": 1.25, "segregation_energy_eV": -0.74}}, {"form": "in place of Si, 2.5 Å from the plane", "such_places_per_nm2": 7.03, "r²SCAN": {"site_without_the_guest": {"neighbours": "8 Si at a mean 2.84 Å and 5 Mo at a mean 2.63 Å", "Voronoi_volume_A3": 13.9}, "guest_off_that_site_A": 0.45, "guest_to_neighbours_A": {"Si": [2.57, 2.59, 2.66, 2.72, 2.74, 2.88, 2.9], "Mo": [2.6, 2.62, 2.68, 2.84, 3.07]}, "guest_Voronoi_volume_A3": 14.6, "largest_move_of_the_host_A": 0.2, "guest_Bader_charge_e": 1.3, "segregation_energy_eV": -0.58}}, {"form": "in place of Si, 2.0 Å from the plane", "such_places_per_nm2": 7.03, "r²SCAN": {"site_without_the_guest": {"neighbours": "5 Si at a mean 2.57 Å and 5 Mo at a mean 2.61 Å", "Voronoi_volume_A3": 13.3}, "guest_to_neighbours_A": {"Si": [2.51, 2.56, 2.62, 2.64, 2.64, 3.05, 3.1], "Mo": [2.56, 2.63, 2.64, 2.66, 2.87]}, "guest_Voronoi_volume_A3": 13.8, "largest_move_of_the_host_A": 0.12, "guest_Bader_charge_e": 1.26, "segregation_energy_eV": -0.37}}, {"form": "in place of Si, on the plane (the tightest site)", "such_places_per_nm2": 3.51, "r²SCAN": {"site_without_the_guest": {"neighbours": "5 Si at a mean 2.58 Å and 4 Mo at a mean 2.48 Å", "Voronoi_volume_A3": 13.2}, "guest_off_that_site_A": 0.31, "guest_to_neighbours_A": {"Mo": [2.44, 2.53, 2.71, 2.71], "Si": [2.45, 2.52, 2.52, 2.66, 2.66]}, "guest_Voronoi_volume_A3": 13.9, "largest_move_of_the_host_A": 0.2, "guest_Bader_charge_e": 1.13, "segregation_energy_eV": -0.2}}], "lowest_form": {"segregation_energy_eV": {"r²SCAN": -2.22, "PBEsol": -2.13, "RPBE": -2.04}, "agreement": "The methods agree on the sign. In r²SCAN, PBEsol and RPBE the boundary binds the guest. They span 0.18 eV, or 8% of the largest."}, "cohesion": {"method": "The cell is parted at the weakest cut that was found for the clean boundary (others may be as weak) by 13 Å of vacuum, with a dipole correction, and relaxed. The change in the work of separation is the guest's energy on the faces less that in its lowest form at the boundary (Rice and Wang's measure), so a positive one strengthens it and a negative one embrittles it. This is ideal brittle parting, with no plasticity, and it matters only as far as the guest gathers there. r²SCAN relaxed 3 of the potential's forms on the faces.", "lab_check": "Too few measurements could be compared to pass or fail our changes to cohesion in conducting compounds. r²SCAN had the right sign for 0 of 2 guests that mechanical tests find to strengthen NiAl's boundaries, or for 2 of 2 with the guest left where the cut finds it. No other compound was checked.", "with_the_guest_in_its_lowest_form_on_or_just_under_either_face": {"form": "in place of Si, 0.7 Å beneath the outermost plane of a face that ends in Mo and Si, though open to the vacuum", "r²SCAN": {"site_without_the_guest": {"neighbours": "5 Si at a mean 2.70 Å and 4 Mo at a mean 2.60 Å"}, "guest_off_that_site_A": 0.67, "guest_to_neighbours_A": {"Si": [2.61, 2.65, 2.66, 2.8, 3.07], "Mo": [2.71, 2.74, 2.77, 3.18]}, "largest_move_of_the_host_A": 0.14, "guest_Bader_charge_e": 1.29, "change_in_work_function_eV": -0.08, "segregation_energy_eV": -1.18}, "change_in_work_of_separation_eV_per_guest": {"r²SCAN": 1.03, "PBEsol": 0.91, "RPBE": 0.86}, "at_this_coverage": {"r²SCAN": {"J_m2": 0.19, "percent_of_the_clean_work": 6.0}}, "agreement": "The methods agree on the sign. In r²SCAN, PBEsol and RPBE it raises the work of separation of the boundary. They span 0.17 eV, or 17% of the largest."}, "with_the_guest_left_where_that_cut_finds_it": {"form": "in place of Si, 0.7 Å beneath the outermost plane of a face that ends in Mo and Si, though open to the vacuum", "r²SCAN": {"site_without_the_guest": {"neighbours": "4 Si at a mean 2.55 Å and 4 Mo at a mean 2.60 Å"}, "guest_to_neighbours_A": {"Si": [2.55, 2.57, 2.59, 2.72, 3.18], "Mo": [2.62, 2.67, 2.69, 2.75]}, "largest_move_of_the_host_A": 0.11, "guest_Bader_charge_e": 1.25, "change_in_work_function_eV": -0.1, "segregation_energy_eV": -0.77}, "change_in_work_of_separation_eV_per_guest": {"r²SCAN": 1.44, "PBEsol": 1.27, "RPBE": 1.26}, "at_this_coverage": {"r²SCAN": {"J_m2": 0.27, "percent_of_the_clean_work": 8.3}}, "agreement": "The methods agree on the sign. In r²SCAN, PBEsol and RPBE it raises the work of this parting, which isn't the easiest. They span 0.18 eV, or 12% of the largest."}}, "structure": {"about": "The lowest form at the boundary, relaxed in r²SCAN, in Å, from the guest outwards. The boundary is normal to z.", "cell": [[9.307, 3.974, 0.0], [-2.864, 7.948, 0.0], [0.0, 0.0, 25.791]], "atoms": "Ti 0.00 0.00 0.00; Si 2.23 -1.35 0.00; Si 0.32 2.35 1.23; Si 0.32 2.35 -1.23; Mo -1.91 1.01 -1.58; Mo -1.91 1.01 1.58; Mo 2.43 1.18 0.00; Si -1.81 -1.59 -1.25; Si -1.82 -1.59 1.24; Mo 0.24 -2.80 0.00; Si 0.98 -1.81 2.38; Si 0.98 -1.81 -2.38; Mo 1.03 0.72 2.93; Mo 1.03 0.72 -2.93; Si -1.10 -0.65 3.43; Si -1.10 -0.65 -3.43; Si 3.18 -0.40 1.99; Si 3.18 -0.40 -1.99; Si -2.85 2.68 0.00; Si -1.14 1.88 3.86; Si -1.13 1.88 -3.86; Si 2.14 3.90 0.00; Si -4.01 -0.39 -2.01; Si -4.01 -0.39 2.01; Si -1.85 3.58 -2.01; Si -1.85 3.58 2.01; Si 3.14 2.14 2.44; Mo -1.11 -3.23 2.96; Si 3.14 2.14 -2.45; Mo -1.11 -3.23 -2.96; Si -2.16 -4.00 0.00; Mo 3.18 -3.02 1.56; Mo 3.18 -3.02 -1.56; Si 1.05 3.31 3.43; Si 1.05 3.31 -3.43; Mo -4.79 1.17 0.00; Si 4.36 2.65 0.00; Si -4.03 2.15 -2.47; Si -4.03 2.15 2.47; Si 1.74 -0.93 4.82; Si 1.75 -0.93 -4.82; Mo -3.98 -2.99 -1.57; Mo -3.98 -2.99 1.57; Mo -3.27 0.48 4.35; Mo -3.27 0.48 -4.35; Si -3.28 -2.10 3.86; Si -3.28 -2.10 -3.86; Si 5.36 -1.61 1.23; Si 5.36 -1.61 -1.23; Si 1.74 1.60 5.26; Mo -0.41 0.22 5.75; Si 1.74 1.60 -5.26; Mo -0.40 0.22 -5.75; Si -0.41 -2.36 5.25; Si -0.41 -2.36 -5.25; Mo 3.88 0.48 4.33; Mo 3.89 0.48 -4.33; Mo 1.75 -3.49 4.34; Mo 1.75 -3.49 -4.34; Si 3.88 -2.11 3.85; Si 3.88 -2.11 -3.85; Mo 3.18 4.71 2.96; Mo 3.18 4.71 -2.96; Si -3.26 3.05 4.83; Si -3.26 3.05 -4.83; Si -3.25 -4.63 -3.43; Si -3.25 -4.63 3.43; Si -0.41 2.80 6.21; Si -0.41 2.80 -6.21; Si -2.55 -1.18 6.22; Si -2.55 -1.18 -6.22; Si 3.89 3.04 4.83; Si 3.89 3.04 -4.83; Si -2.56 1.35 6.69; Si -2.56 1.35 -6.69; Mo 1.74 4.19 5.76; Mo 1.74 4.19 -5.76; Mo -2.56 -3.76 5.76; Mo -2.56 -3.76 -5.76; Mo 2.46 -0.04 7.15; Mo 2.46 -0.04 -7.15; Si 2.46 -2.62 6.68; Si 2.46 -2.62 -6.68; Si -5.43 1.61 5.26; Si -5.43 1.61 -5.26; Si 0.32 -1.43 7.64; Si 0.32 -1.43 -7.65; Si 4.61 -1.18 6.22; Si 4.61 -1.18 -6.22; Si 0.30 1.10 8.07; Si 0.30 1.10 -8.07; Mo 0.31 -4.01 7.15; Mo 0.31 -4.01 -7.15; Si 4.60 1.35 6.68; Si 4.60 1.35 -6.68; Si 2.47 2.54 7.64; Si 2.47 2.54 -7.65; Mo -4.70 -0.04 7.15; Mo -4.70 -0.04 -7.15; Si -1.84 -2.87 8.07; Si -1.84 -2.87 -8.07; Mo -1.84 -0.31 8.57; Mo -1.84 -0.31 -8.57; Si -4.69 2.54 7.65; Mo 0.31 3.67 8.57; Si -4.69 2.54 -7.65; Mo 0.31 3.67 -8.57; Si -1.83 2.27 9.05; Si -1.83 2.27 -9.05; Si 3.18 -1.70 9.05; Si 3.18 -1.70 -9.05; Si 2.45 5.08 8.07; Si 2.45 5.08 -8.07; Si 3.15 0.83 9.47; Si 3.15 0.83 -9.47; Mo 1.02 -0.56 9.95; Mo 1.02 -0.56 -9.95; Si 1.00 -3.15 9.47; Si -3.98 -1.70 9.05; Si -3.98 -1.70 -9.05; Si 1.00 -3.15 -9.47; Mo 5.32 -0.31 8.57; Mo 5.32 -0.31 -8.57; Si -4.01 0.83 9.47; Si -4.01 0.83 -9.47; Si -1.09 -1.97 10.45; Si -1.09 -1.97 -10.45; Si 1.06 2.01 10.45; Si 1.06 2.01 -10.45; Si -1.12 0.57 10.90; Si -1.12 0.57 -10.90; Mo 3.16 3.41 9.95; Mo 3.16 3.41 -9.95; Mo -1.13 -4.54 9.95; Mo -1.13 -4.54 -9.95; Mo -3.26 -0.81 11.33; Mo -1.11 3.17 11.33; Mo -3.26 -0.81 -11.33; Mo -1.11 3.17 -11.33; Si 1.03 4.54 10.90; Si 1.03 4.54 -10.90; Si -3.26 -3.41 10.90; Si -3.26 -3.41 -10.90; Si 1.71 -2.20 11.67; Si 1.71 -2.20 -11.67; Mo 3.90 -0.81 11.33; Mo 3.90 -0.81 -11.33; Si 6.07 -1.97 10.45; Si 6.07 -1.97 -10.45; Si -3.30 1.78 11.67; Si -3.30 1.78 -11.67; Si 3.86 1.78 11.67; Si 3.86 1.78 -11.67; Mo -0.33 -1.00 12.89; Si -0.14 1.50 12.89; Si 2.07 0.21 12.89; Si -2.29 -2.48 12.89; Mo 1.82 2.98 12.89; Si -0.08 -3.76 12.89; Si -5.09 0.21 12.89; Si 4.87 -2.48 12.89; Mo -2.47 -4.97 12.89"}, "run_times": ["relaxations with the learned potential PET-MAD, which propose the guest's sites, 3 runs (81 to 162 atoms): 58 to 276 s each on 16 vCPUs (AMD EPYC, Intel Xeon).", "r²SCAN relaxation, 16 runs (81 to 162 atoms): 65 to 678 s each on 8 vCPUs (AMD EPYC, Intel Xeon).", "r²SCAN single point, with a search for lower electronic states, in the DFT code, 4 runs (81 atoms): 231 to 336 s each on 8 vCPUs (AMD EPYC).", "PBEsol stresses of the perfect crystal, for its lattice, in the DFT code (3 atoms): 20 s on 16 vCPUs (AMD EPYC).", "PBEsol single point, with a search for lower electronic states, in the DFT code, 4 runs (81 atoms): 110 to 169 s each on 8 vCPUs (AMD EPYC).", "RPBE stresses of the perfect crystal, for its lattice, in the DFT code (3 atoms): 19 s on 16 vCPUs (AMD EPYC).", "RPBE single point, with a search for lower electronic states, in the DFT code, 4 runs (81 atoms): 131 to 141 s each on 8 vCPUs (AMD EPYC).", "r²SCAN single point, with a search for lower electronic states, in the DFT code, 2 runs (162 atoms): 27 to 47 s each on one H200.", "r²SCAN single point, with a search for lower electronic states, in the DFT code, 7 runs (162 atoms): 685 to 1,394 s each on 16 vCPUs (AMD EPYC, Intel Xeon).", "PBEsol single point, with a search for lower electronic states, in the DFT code, 5 runs (162 atoms): 202 to 361 s each on 16 vCPUs (AMD EPYC, Intel Xeon, Intel Xeon 6975P-C).", "RPBE single point, with a search for lower electronic states, in the DFT code, 5 runs (162 atoms): 185 to 1,138 s each on 16 vCPUs (AMD EPYC, Intel Xeon).", "rev-vdW-DF2 stresses of the perfect crystal, for its lattice, in the DFT code (3 atoms): 36 s on 16 vCPUs (Intel Xeon).", "rev-vdW-DF2 single point, with a search for lower electronic states, in the DFT code, 2 runs (81 atoms): 227 to 442 s each on 8 vCPUs (AMD EPYC, Intel Xeon).", "r²SCAN relaxation (432 atoms): 16 s on one H100.", "r²SCAN single point, with a search for lower electronic states, in the DFT code, 2 runs (432 atoms): 49 to 69 s each on one H100.", "PBEsol single point, with a search for lower electronic states, in the DFT code, 2 runs (432 atoms): 28 s each on one H100.", "RPBE single point, with a search for lower electronic states, in the DFT code, 2 runs (432 atoms): 21 to 31 s each on one H100.", "rev-vdW-DF2 single point, with a search for lower electronic states, in the DFT code, 2 runs (432 atoms): 24 to 33 s each on one H100."]}